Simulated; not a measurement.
{"formula": "Mg3Pd4Si", "space_group": "I4/mmm", "property": "orbital make-up of the electronic states", "method": {"name": "r²SCAN, with Löwdin's projections of the states", "program": "our DFT code", "known_error": "In our tests on 61 crystals, our DFT code and VASP agreed within 0.05 eV on a centre and 1 point on a share nine times in ten, but another choice of orbitals often changes a share by 10 to 60% of itself, and typically moves a centre by 0.1 eV, or by 0.3 for an early metal's d and 0.7 for a metal's p."}, "notes": ["Our DFT code projects the states on free atoms' orbitals, made orthogonal by Löwdin's method, and our own script averages over energy, so counts and shares are approximate.", "A shell's centre is the mean energy of the middle 80% of its filled states, over all its element's atoms, and its marks are the means around their 10% and 90% points. Its count includes its share of the bonds, so a formally empty shell has one too.", "Energies are from the Fermi level, and states are counted down to −12 eV, or −17 for Si 3p. A shell may have gaps between its marks, so its centre is a mean and needn't be a level. Weight in a distant band can pull a mark far out, and the centre too.", "Densities of states are of both spins, and are converged to about 5%, except beside narrow peaks and in dips. Those at the Fermi level are averaged over about 0.1 eV, so beside a steep edge they take in its tail."], "caution": "Some of these results are doubtful; see the notes after them.", "values": {"filled_shells": {"Pd 4d": {"electrons_per_atom": 9.5, "centre_eV": -3.54, "lower_mark_eV": -5.1, "upper_mark_eV": -2.2}, "Si 3p": {"electrons_per_atom": 3.2, "centre_eV": -4.03, "lower_mark_eV": -6.4, "upper_mark_eV": -0.5}}, "states_at_the_fermi_level_per_eV_per_atom": 0.39, "mean_states_per_eV_per_atom_in_ranges_from_the_fermi_level": {"−1.5 to 0 eV": 0.32, "−0.3 to 0 eV": 0.41, "0 to 0.3 eV": 0.35, "0 to 1.5 eV": 0.29}, "shares_at_the_fermi_level_percent": {"Pd 4d": 32, "Si 3p": 20, "the rest": 48}, "states_at_the_fermi_level_per_eV_per_atom_of_its_element": {"Pd 4d": 0.25, "Si 3p": 0.62}}, "structure": {"cell": {"a": 4.312, "c": 12.956}, "sites": [["Mg", "2a", 0, 0, 0], ["Mg", "4e", 0, 0, 0.2503], ["Pd", "8g", 0, 0.5, 0.1151], ["Si", "2b", 0, 0, 0.5]], "relaxed_in": "r²SCAN", "starting_structure": "a calculated one from the Alexandria database"}, "ground_state": {"method": "r²SCAN", "program": "our DFT code", "energy_above_hull_meV_per_atom": 22, "magnetic_order": "none"}, "notes_on_the_results": {"notes": ["Within 1.5 eV of the Fermi level the density of states, per eV and atom and averaged over about 0.1 eV, is highest (0.42) at −0.15 eV. Within 1.5 eV of the Fermi level it is lowest (0.20) at −1.25 eV.", "The rest of the states lies in shells that aren't named, such as most elements' outer s, or in no orbital, as between the atoms. At the Fermi level it is so large that the named shells are a poor description. Most metals' empty p shells aren't projected on, so their neighbours' counts and shares take in part of that weight."]}, "run_times": {"this_property": ["Our DFT code, r²SCAN single point with density of states (8 atoms, 9×9×9 k-mesh, 16×16×16 k-mesh for the density of states): 14 s on 16 vCPUs (AMD EPYC)."]}}